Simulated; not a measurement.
{"formula": "CrW2Se4S2", "space_group": "Pc", "property": "relaxed structure and formation energy", "method": {"name": "r²SCAN+rVV10", "program": "our DFT code", "known_error": "On layered crystals in our tests, it missed measured formation enthalpies by 0.08 eV per atom and volumes by 1.9% on average. Its competing phases and elements may have used any of our builds. Put on one zero, their energies agreed within 0.13 meV per atom in nine of ten, but about one magnetic run in fifty ended in another state."}, "notes": ["A learned potential took the relaxation's first steps, and DFT finished it. No distortion of lower symmetry was looked for, except any that an order of spins or orbitals brings, so the crystal may be unstable against one.", "The values with spin–orbit coupling rest on a further run, with no atom moved and the spins started along c. All the others leave it out. In our tests on six compounds, our DFT code and VASP differed by 0.01 eV per atom on average in the coupling's effect on the formation energy.", "The hull is built from a list of measured and predicted phases of these elements, in the same method. Most of those were relaxed by a learned potential and then loosely by DFT, which in a few left the potential's cell as it was.", "In our tests the cohesive energies of 22 transition metals missed by 0.4 eV per atom on average, and a compound carries its elements' errors in proportion.", "The states at the Fermi level are averaged over about 0.1 eV.", "A label such as W1 counts that element's sites, in the structure's order.", "Our list of phases has no other structure of this formula, so none was compared.", "Without a U, r²SCAN+rVV10 can turn an insulating sulfide or selenide with moments into a metal, as r²SCAN did GaV₄S₈ in our tests, though most such metals had no gap in HSE06 either.", "r²SCAN+rVV10 can give a metal moments that are too large, or that the real one lacks, and can choose the wrong order."], "values": {"formation_energy_eV_per_atom": -0.631, "energy_above_hull_meV_per_atom": 111, "cohesive_energy_eV_per_atom": 4.8, "band_gap_eV": 0.0, "states_at_fermi_level_per_eV_per_atom": 0.22, "unenhanced_sommerfeld_coefficient_mJ_per_K2_per_mol_of_atoms": 0.51, "density_g_per_cm3": 7.58, "volume_Å3_per_atom": 19.47, "magnetic_order": "antiferromagnetic", "kind_of_order_is_decided_in_this_method": true, "net_moment_μB_per_formula_unit": 0.0, "formation_energy_with_spin_orbit_eV_per_atom": -0.616, "band_gap_with_spin_orbit_eV": 0.0, "states_at_fermi_level_with_spin_orbit_per_eV_per_atom": 0.25, "dimensions_of_bonding": 2, "is_polar": true, "nearest_neighbours_Å": {"Cr–S": 2.36, "W–Se": 2.52}, "neighbours": {"Cr": "6 S at 2.36 Å [CrS₆ trigonal prism]", "W1 and W2": "6 Se at 2.52 Å and 6 W at 3.26 Å [WSe₆ trigonal prism]", "Se1, Se2, Se3 and Se4": "3 W at 2.52 Å", "S1 and S2": "3 Cr at 2.36 Å"}, "shortest_distances_of_other_pairs_Å": {"Cr–Cr": 3.25}, "lowest_mixture_of_other_formulas": [{"formula": "WS2", "space_group": "P6_3/mmc", "share_of_atoms": 0.333, "formation_energy_eV_per_atom": -0.916, "structure_is_from": "the Materials Project"}, {"formula": "WSe2", "space_group": "P6_3/mmc", "share_of_atoms": 0.333, "formation_energy_eV_per_atom": -0.614, "structure_is_from": "the Materials Project"}, {"formula": "Cr2Se3", "space_group": "R-3", "share_of_atoms": 0.278, "formation_energy_eV_per_atom": -0.834, "structure_is_from": "the Materials Project"}, {"formula": "Se", "share_of_atoms": 0.056}], "energy_above_that_mixture_meV_per_atom": 111}, "structure": {"cell": {"a": 19.093, "b": 3.265, "c": 5.65, "beta": 95.67}, "sites": [["Cr", "2a", 0, 0.2468, 0], ["W", "2a", 0.326, 0.25, 0.7767], ["W", "2a", 0.672, 0.25, 0.5588], ["Se", "2a", 0.2377, 0.2499, 0.4138], ["Se", "2a", 0.4142, 0.25, 0.4727], ["Se", "2a", 0.5838, 0.25, 0.8627], ["Se", "2a", 0.7604, 0.2499, 0.9217], ["S", "2a", 0.0747, 0.2537, 0.6917], ["S", "2a", 0.9252, 0.2535, 0.6417]], "relaxed_in": "r²SCAN+rVV10", "before_relaxation": {"source": "a calculated one from the Alexandria database", "space_group": "P3m1", "cell": {"a": 3.244, "c": 21.63}, "sites": [["Cr", "1a", 0, 0, 0], ["W", "1a", 0, 0, 0.3443], ["W", "1b", "1/3", "2/3", 0.6816], ["Se", "1a", 0, 0, 0.6024], ["Se", "1a", 0, 0, 0.7608], ["Se", "1b", "1/3", "2/3", 0.2651], ["Se", "1b", "1/3", "2/3", 0.4235], ["S", "1b", "1/3", "2/3", 0.0656], ["S", "1b", "1/3", "2/3", 0.9344]]}}, "notes_on_the_results": {"notes": ["The crystal's structure is within 0.1 Å of space group R3m.", "The crystal's relaxation began in space group P3m1 with 9 atoms in the primitive cell, and didn't keep that symmetry.", "Through its 6 S, Cr shares edges with 6 Cr. Through its 6 Se, each W shares edges with 6 W.", "The strongest bonds, judged by their lengths, form layers, and the shortest contact between those is Se–S at 3.62 Å.", "The formation energy is relative to antiferromagnetic bcc Cr, bcc W, trigonal Se and orthorhombic S₈.", "Its Fermi level lies about 0.7 eV below a gap of about 0.6 eV, with 4 holes between them for every 36 atoms."]}, "run_times": {"relaxation_and_ground_state": ["The learned potential PET-OMat, first guess at the structure, which DFT may not use (9 atoms): 10 s on 4 vCPUs (AMD EPYC).", "Our DFT code, r²SCAN+rVV10 single point, 5 runs (9 atoms): from 17 s (144 k-points, spin-polarised, light settings) to 20 s (288 k-points, spin-polarised, light settings) on 4 vCPUs (AMD EPYC), summing to 94 s.", "Our DFT code, r²SCAN+rVV10 single point, 20 runs (spin-polarised, light settings): from 10 s (9 atoms, 144 k-points) to 3.2 min (36 atoms, 144 k-points) on 16 vCPUs (AMD EPYC), summing to 13 min.", "Our DFT code, r²SCAN+rVV10 relaxation, 21 runs (spin-polarised): from 18 s (9 atoms, 242 k-points, 6 steps) to 8.5 min (36 atoms, 256 k-points, 7 steps) on 16 vCPUs (AMD EPYC), summing to 40 min.", "Our DFT code, r²SCAN+rVV10 single point with band energies (36 atoms, 256 k-points, bands at 129 k-points, spin-polarised): 6.7 min on 16 vCPUs (AMD EPYC).", "Our DFT code, r²SCAN+rVV10 single point with density of states (36 atoms, 30 k-points, 240-point k-mesh for the density of states, spin-polarised): 2.1 min on 16 vCPUs (AMD EPYC).", "Our DFT code, r²SCAN+rVV10+SOC single point with density of states (36 atoms, 30 k-points, 240-point k-mesh for the density of states): 9.0 min on 16 vCPUs (AMD EPYC).", "Together these used 19 vCPU-hours."]}}